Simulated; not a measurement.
{"material": "amorphous Si₆₆B₃₄ oxide", "nominal_atomic_percent": {"B": 12.01, "O": 64.66, "Si": 23.32}, "how_its_cells_were_made": "The learned potential PET-MAD-S 1.6 cooled 6 melts of about 100 atoms (starting temperature 4200 to 4500 K) at 120 K/ps, with its pressure corrected to DFT's, to 45% of their starting temperature, and then to 300 K in a few ps. VASP, in r²SCAN+rVV10 without spin, then relaxed each glass's atoms and volume at 0 K. Springs kept the hot anions from pairing. So fast a quench leaves more disorder than a real glass has, and the composition may really crystallise or unmix.", "cell": "Number 1 of 6. One cell's values scatter about the glass's.", "atoms_in_the_cell": {"B": 12, "O": 64, "Si": 23}, "structure": {"method": "A learned potential's quench, last relaxed in r²SCAN+rVV10 by our DFT code.", "cubic_cell_side_angstrom": 11.173, "positions_angstrom": {"B": [[4.51, 8.67, 5.87], [5.02, 10.22, 7.83], [0.66, 3.69, 11.01], [9.98, 6.68, 3.01], [6.9, 2.66, 9.19], [4.11, 3.9, 9.33], [2.23, 7.69, 1.56], [6.22, 1.67, 5.55], [8.75, 3.6, 2.86], [6.95, 8.71, 5.25], [7.35, 6.48, 6.58], [7.19, 0.32, 8.12]], "O": [[8.03, 5.37, 6.13], [1.17, 1.64, 7.68], [5.66, 8.08, 11.07], [7.19, 6.09, 10.22], [1.02, 3.23, 1.08], [1.59, 6.23, 4.85], [1.85, 3.96, 6.07], [0.19, 10.25, 3.73], [4.26, 10.87, 8.75], [3.95, 0.43, 3.28], [6.33, 3.01, 5.35], [9.3, 9.72, 10.18], [4.12, 2.94, 10.31], [2.38, 1.35, 5.25], [7.18, 3.89, 8.64], [0.82, 2.92, 9.91], [0.14, 4.94, 10.83], [4.95, 4.99, 9.35], [0.78, 4.04, 3.59], [6.67, 2.56, 10.54], [3.44, 7.96, 5.39], [0.33, 1.51, 2.96], [11.0, 0.99, 5.5], [7.78, 9.61, 4.63], [7.49, 7.67, 5.93], [8.51, 0.05, 8.22], [9.14, 0.48, 3.66], [4.06, 2.95, 4.04], [5.67, 4.99, 3.69], [5.6, 8.84, 5.07], [4.4, 9.23, 7.11], [5.18, 9.89, 1.71], [6.6, 0.39, 3.08], [7.6, 3.88, 2.22], [10.65, 9.73, 7.93], [2.12, 0.59, 9.95], [1.04, 8.01, 6.72], [8.2, 7.98, 0.61], [10.27, 9.43, 1.42], [3.59, 7.73, 1.46], [6.53, 6.25, 1.6], [3.49, 9.68, 10.92], [1.58, 8.74, 2.14], [9.82, 3.28, 2.1], [6.73, 1.58, 8.37], [10.25, 6.08, 1.8], [7.34, 0.89, 5.54], [6.35, 10.48, 7.7], [6.59, 6.35, 7.71], [1.95, 9.36, 8.87], [10.59, 4.94, 5.67], [2.73, 6.15, 7.24], [5.27, 3.94, 1.24], [5.1, 1.29, 1.06], [1.61, 10.5, 6.56], [9.06, 6.12, 3.83], [4.98, 1.07, 5.63], [10.71, 0.67, 9.51], [10.63, 7.51, 10.83], [3.26, 3.73, 8.28], [10.62, 7.8, 3.43], [4.42, 4.65, 6.04], [1.57, 6.62, 1.04], [8.85, 3.61, 4.24]], "Si": [[6.89, 7.1, 0.27], [0.93, 1.46, 9.27], [1.24, 0.87, 6.27], [0.21, 3.04, 2.46], [0.07, 6.29, 0.53], [5.3, 2.67, 0.24], [9.12, 5.02, 5.01], [6.5, 5.33, 8.97], [10.72, 0.53, 3.97], [2.21, 7.14, 6.04], [5.21, 0.22, 2.27], [0.9, 4.76, 5.03], [4.48, 8.85, 0.7], [9.6, 8.66, 0.16], [5.12, 3.93, 4.78], [2.95, 10.41, 9.6], [0.09, 9.06, 2.66], [9.8, 10.63, 8.96], [7.7, 0.01, 4.22], [6.27, 4.78, 2.19], [3.07, 4.61, 6.93], [1.01, 9.38, 7.54], [3.8, 1.42, 4.54]]}}, "density": {"method": "The volume that VASP's r²SCAN+rVV10 gave after the learned potential's quench.", "known_error": "It was 4% from the measured density (root mean square) in 45 oxide glasses and dense films.", "g_per_cm3": 2.14}, "thermal_conductivity": {"method": "Calculated by the harmonic theory of Allen and Feldman, in r²SCAN+rVV10 without spin, by our plane-wave PAW DFT code. That relaxed the cell's atoms again at its volume, to 0.003 eV/Å, and found its force constants by perturbation theory, at 500 eV and Γ. They were interpolated to 4×4×4 wavevectors, with the long-ranged forces of the Born charges. A mode's diffusivity sums its couplings to the others by the heat flux, and we gave that sum's delta function a Gaussian's standard deviation of 1.7 meV, which is four spacings of the lower half of the modes. The modes have Bose–Einstein statistics, and the structure is frozen at every temperature. Anharmonicity, the long free paths of sound waves, any electrons' heat and a film's interfaces are left out.", "known_error": "It usually reads low, and it failed its check on films. For about 55 bulk oxide glasses at room temperature, it gave a median 0.8 of the measured value, and 0.65 to 1.1 for eight in ten. About a quarter of those were measured as diffusivities, which we multiplied by our own heat capacities. For 19 oxide and nitride films the median was 0.8 too, but that range was 0.5 to 1.6, and it predicted the changes between one laboratory's films no better than assuming none. In–Zn and In–Ga–Zn oxides read 0.45 to 0.75, and no oxide of Hf or Zr could be checked. Other temperatures are nearly unchecked, and the cold values can be much lower still, as Si₃N₄'s was at 100 K.", "at_300_k_w_per_m_k": 0.849, "along_x_y_and_z_at_300_k_w_per_m_k": [0.86, 0.892, 0.795], "by_temperature_w_per_m_k": {"100 K": 0.42, "150 K": 0.581, "200 K": 0.697, "250 K": 0.783, "300 K": 0.849, "400 K": 0.942, "500 K": 1.0, "600 K": 1.05}}, "dielectric_response": {"method": "Perturbation theory in r²SCAN+rVV10 by our DFT code, on a shifted 2×2×2 mesh, with the ions' part from the harmonic modes at Γ. One soft mode can dominate that part in a cell.", "known_error": "These weren't themselves checked against measurements. In 356 oxide cells both constants were a median 2% above those of a method in VASP, whose static constant erred by about 25% against measured oxides. That one was 1.6 to 1.8 times too high for five of nine films with much La or Zr, and only 0.4 to 0.6 of the four highest measured constants, those of Nb₂O₅, SrTa₂O₆, LaLuO₃ and a bismuth borate.", "electronic_dielectric_constant": 2.15, "static_dielectric_constant": 3.66, "mean_born_charges_e": {"B": 2.25, "O": -1.58, "Si": 3.24}}, "run_times": ["r²SCAN+rVV10 relaxation, perturbation theory with a field and Allen–Feldman sums in our DFT code (99 atoms): 382 s on 16 vCPUs (AMD EPYC)."]}